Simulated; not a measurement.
{"material": "P4/mmm Sr₂Nb₅O₉(001) on Fm-3m NiSi₂(110)", "family": "joints between two conductors", "design": {"substrate": "NiSi2", "film": "Sr2Nb5O9", "fit": 1}, "method": "One abrupt interface between two stoichiometric slabs in vacuum, at 0 K, with the film strained to the substrate. Indices are on the axes of each space group's standard setting. Each crystal was relaxed beforehand in r²SCAN+rVV10 in VASP. The learned potential PET-MAD ranked its faces and endings, and with D3 chose the arrangement, and but for magnetic metals and some other magnets set the film's thinning and inner displacements and each slab's far face, which DFT holds as they are. r²SCAN+rVV10 in our DFT code (PAW, 480 eV, dipole correction) relaxed up to 6 Å on each side of the interface, and the same atoms of each slab alone, for up to three pairs of endings. The values are those of the pair with the highest work of separation less the cost of its two cuts, which is the potential's less what the bare slabs gain in DFT.", "check_against_measurements": {"summary": "The works were compared with published values for 30 pairs. The 6 pairs of solid elements, whose values rest on estimated surface energies, were 0.27 J/m² off (root mean square), but the 24 of a metal on a carbide, nitride or boride, mostly measured as liquid drops and then raised by 28% (the median by which the solid metals' calculated surface energies exceed their liquids' measured surface tensions), were 1.3 J/m² too high on average, and their differences hardly beat predicting none (1.15 against 1.26 J/m²). The work functions of 41 faces, nearly all of elements, were 0.31 eV off, and 0.11 eV too low on average. Works between other compounds, and the distance, are unchecked. About a fifth of the library was added after this comparison: most of its magnets, ordered alloys and semimetals, every crystal of over 24 atoms, and those with Pr, Nd or a noble gas.", "properties": {"work of separation": {"bar": "missed, with an error in a change of 1.18 J/m², against a bar of 0.45 and 1.44 for predicting no change", "least_change_taken_as_resolved": "1.45 J/m²"}, "contact potential": {"bar": "missed, with an error in a change of 0.41 eV, against a bar of 0.30 and 0.82 for predicting no change", "least_change_taken_as_resolved": "0.45 eV"}}}, "warnings": ["Nothing tests how far the two crystals would react in time, or whether this interface could be grown. Other faces, endings or oxygen contents can give very different values."], "caution": "Some of these results are doubtful; see the notes after them.", "substrate": {"formula": "NiSi2", "space_group": "Fm-3m", "lattice_lengths_A": [5.375, 5.375, 5.375], "face": "(110)", "cells_in_the_ending": 1, "outer_planes_before_relaxing": "NiSi₂, NiSi₂ at 1.9 Å", "on_the_relaxed_bare_face": "each element's outermost atom lies at a depth of 0.0 Å for Si and 0.1 Å for Ni", "bare_work_function_eV": 4.71}, "film": {"formula": "Sr2Nb5O9", "space_group": "P4/mmm", "lattice_lengths_A": [4.14, 4.14, 12.001], "face": "(001)", "cells_in_the_ending": 1, "outer_planes_before_relaxing": "SrO, NbO₂ at 2.0 Å", "on_the_relaxed_bare_face": "each element's outermost atom lies at a depth of 0.0 Å for O, 0.3 Å for Sr and 1.9 Å for Nb", "note": "The lattice lengths are the unstrained crystal's, and the bare levels the strained film's.", "bare_work_function_eV": 1.6}, "fit": "6 cells of Sr₂Nb₅O₉(001) on 5 of NiSi₂(110), with [120] along [1-11], in 102.1 Å² and 201 atoms; the film is strained by +2.6% and −3.2% in the plane and +0.4% along its normal", "values": {"work_of_separation_J_per_m2": 1.28, "shortest_distance_across_A": 3.04, "contact_potential_eV": -3.12}, "standard_errors": {}, "definitions": {"work_of_separation_J_per_m2": "The energy to part the interface into two relaxed slabs, with the film still strained.", "shortest_distance_across_A": "The shortest distance between an atom of the substrate and one of the film.", "contact_potential_eV": "The film's work function less the substrate's, on the bare faces that join."}, "search": ["the learned potential PET-MAD, with D3's dispersion, relaxed 32 placings of 2 pairs of endings, and has a work of separation of 1.38 J/m² for this one", "NiSi₂ ends, before relaxing and in one cell of its face, in NiSi₂, NiSi₂ at 1.9 Å", "Sr₂Nb₅O₉ ends, before relaxing and in one cell of its face, in SrO, NbO₂ at 2.0 Å"], "other_endings": ["in the same DFT with Sr₂Nb₅O₉ ending in NbO₂, Nb₂O at 2.1 Å, which ranks 0.08 J/m² behind: contact potential −1.80 eV and work of separation 1.19 J/m², with a bare work function of 2.92 eV for Sr₂Nb₅O₉ and Nb–Ni nearest across (its joined cell's furthest atom, of Nb, moved 0.56 Å)"], "bonding": "shortest distance across 3.04 Å (Sr–Ni, the film's atom first); contacts within 1.17 times their covalent radii and 0.7 Å of both atoms' shortest: Sr–Ni 5.9 per nm² at 3.04–3.64 Å, Sr–Si 10.8 per nm² at 3.17–3.54 Å", "structure": {"cell_A": [[-7.601, 5.375, 0.0], [-3.8, -10.749, 0.0], [0.0, 0.0, 38.4]], "symbols": "Ni Si Si Ni Si Si Ni Si Si Ni Si Si Ni Si Si Ni Si Si Ni Si Si Ni Si Si Ni Si Si Ni Si Si Ni Si Si Ni Si Si Ni Si Si Ni Si Si Ni Si Si Ni Si Si Ni Si Si Ni Si Si Ni Si Si Ni Si Si Ni Si Si Ni Si Si Ni Si Si Ni Si Si Ni Si Si Ni Si Si Ni Si Si Ni Si Si Ni Si Si Ni Si Si Ni Si Si Ni Si Si Ni Si Si Ni Si Si Ni Si Si O O Nb Nb Nb O Nb O O Sr O Nb O O O Sr O O Nb Nb Nb O Nb O O Sr O Nb O O O Sr O O Nb Nb Nb O Nb O O Sr O Nb O O O Sr O O Nb Nb Nb O Nb O O Sr O Nb O O O Sr O O Nb Nb Nb O Nb O O Sr O Nb O O O Sr O O Nb Nb Nb O Nb O O Sr O Nb O O O Sr", "substrate_atoms": 105, "positions_from_the_learned_potential_A": [[-7.6, -5.37, 7.01], [-5.7, -3.95, 6.9], [-5.7, -1.42, 6.9], [-5.7, -2.68, 8.95], [-7.6, -1.35, 8.8], [-7.6, -4.02, 8.8], [-7.6, -5.37, 10.74], [-5.7, -4.04, 10.75], [-5.7, -1.33, 10.75], [-5.7, -2.69, 12.63], [-7.6, -1.34, 12.63], [-7.6, -4.03, 12.63], [-7.6, -5.37, 14.52], [-5.7, -4.04, 14.51], [-5.7, -1.33, 14.51], [-5.71, -2.68, 16.34], [-7.61, -1.35, 16.45], [-7.6, -4.04, 16.46], [-7.6, -5.38, 18.28], [-5.69, -4.02, 18.31], [-5.73, -1.37, 18.33], [-7.6, 0.0, 7.01], [-5.7, 1.43, 6.9], [-5.7, 3.95, 6.9], [-5.7, 2.69, 8.95], [-7.6, 4.03, 8.8], [-7.6, 1.35, 8.8], [-7.6, 0.0, 10.74], [-5.7, 1.33, 10.75], [-9.5, -6.7, 10.75], [-5.7, 2.69, 12.63], [-7.6, 4.03, 12.63], [-7.6, 1.34, 12.63], [-7.61, -0.0, 14.52], [-5.7, 1.33, 14.51], [-9.5, -6.71, 14.51], [-5.69, 2.68, 16.32], [-7.59, 4.01, 16.41], [-7.6, 1.35, 16.44], [-7.61, 0.01, 18.25], [-5.69, 1.38, 18.27], [-5.7, 3.97, 18.37], [-3.8, -5.37, 7.01], [-1.9, -3.95, 6.9], [-1.9, -1.42, 6.9], [-1.9, -2.68, 8.95], [-3.8, -1.35, 8.8], [-3.8, -4.02, 8.8], [-3.8, -5.37, 10.74], [-1.9, -4.04, 10.75], [-1.9, -1.33, 10.75], [-1.9, -2.69, 12.63], [-3.8, -1.34, 12.63], [-3.8, -4.03, 12.63], [-3.8, -5.38, 14.51], [-1.9, -4.04, 14.51], [-1.9, -1.33, 14.51], [-1.9, -2.69, 16.34], [-3.8, -1.36, 16.44], [-3.8, -4.02, 16.42], [-3.79, -5.35, 18.21], [-1.9, -3.96, 18.34], [-1.9, -1.4, 18.36], [-3.8, 0.0, 7.01], [-5.7, -9.32, 6.9], [-5.7, -6.8, 6.9], [-5.7, -8.06, 8.95], [-7.6, -6.72, 8.8], [-3.8, 1.35, 8.8], [-3.8, 0.0, 10.74], [-1.9, 1.33, 10.75], [-5.7, -6.7, 10.75], [-5.7, -8.06, 12.63], [-7.6, -6.72, 12.63], [-3.8, 1.34, 12.63], [-3.8, -0.0, 14.52], [-1.9, 1.33, 14.51], [-5.71, -6.71, 14.52], [-5.7, -8.06, 16.35], [-7.6, -6.72, 16.46], [-3.79, 1.34, 16.45], [-3.8, -0.03, 18.25], [-5.71, -9.36, 18.34], [-5.67, -6.73, 18.3], [-11.4, -5.37, 7.01], [-9.5, -3.95, 6.9], [-9.5, -1.42, 6.9], [-9.5, -2.68, 8.95], [-3.8, -6.72, 8.8], [-3.8, -9.4, 8.8], [-3.8, -10.75, 10.74], [-9.5, -4.04, 10.75], [-9.5, -1.33, 10.75], [-9.5, -2.69, 12.63], [-3.8, -6.72, 12.63], [-3.8, -9.41, 12.63], [-3.8, -10.75, 14.5], [-9.5, -4.04, 14.52], [-9.5, -1.34, 14.52], [-9.51, -2.7, 16.37], [-3.8, -6.72, 16.44], [-3.81, -9.41, 16.43], [-0.01, -0.03, 18.2], [-9.54, -4.04, 18.36], [-9.51, -1.38, 18.33], [-5.83, -8.83, 31.47], [-2.98, -0.76, 31.5], [-3.92, 1.03, 31.37], [-5.83, -8.83, 29.43], [-2.97, -0.77, 29.41], [-1.08, 0.13, 29.29], [-3.93, 1.03, 27.37], [-5.83, -8.83, 27.23], [-2.98, -0.77, 27.23], [-0.93, 0.13, 25.42], [-3.95, 0.86, 25.27], [-3.8, 0.97, 23.3], [-5.85, -8.93, 23.36], [-3.02, -0.84, 23.05], [-4.25, 1.36, 21.53], [-4.17, -10.43, 21.17], [-3.93, -3.45, 31.47], [-4.88, -6.14, 31.5], [-5.82, -4.34, 31.37], [-3.93, -3.45, 29.43], [-4.87, -6.14, 29.41], [-2.98, -5.24, 29.29], [-5.83, -4.35, 27.37], [-3.93, -3.45, 27.23], [-4.88, -6.14, 27.23], [-2.83, -5.26, 25.4], [-6.03, -4.32, 25.27], [-5.64, -4.33, 23.32], [-3.91, -3.51, 23.62], [-4.91, -6.13, 23.41], [-5.5, -4.06, 21.44], [-2.87, -5.46, 21.25], [-5.83, 0.13, 31.47], [-6.78, -2.56, 31.5], [-7.72, -0.76, 31.37], [-5.83, 0.13, 29.43], [-6.77, -2.56, 29.41], [-4.88, -1.66, 29.29], [-7.73, -0.77, 27.37], [-5.83, 0.13, 27.23], [-6.78, -2.56, 27.23], [-4.74, -1.68, 25.42], [-7.82, -0.94, 25.32], [-7.58, -0.74, 23.39], [-5.87, 0.14, 23.45], [-6.83, -2.55, 23.26], [-7.98, -0.55, 21.55], [-4.06, -1.96, 20.99], [-7.73, 3.72, 31.47], [-8.68, 1.03, 31.5], [-2.02, -2.55, 31.37], [-7.73, 3.71, 29.43], [-8.67, 1.02, 29.41], [-6.78, 1.92, 29.29], [-2.02, -2.56, 27.37], [-7.73, 3.71, 27.23], [-8.68, 1.02, 27.23], [-6.58, 1.94, 25.39], [-2.18, -2.37, 25.31], [-1.83, -2.57, 23.4], [-7.8, 3.78, 23.43], [-8.52, 1.1, 23.77], [-2.03, -3.08, 21.58], [-6.74, 1.79, 21.21], [-7.73, -5.24, 31.47], [-4.88, 2.82, 31.5], [-9.62, -6.13, 31.37], [-7.73, -5.24, 29.43], [-4.87, 2.81, 29.41], [-6.78, -7.04, 29.29], [-9.63, -6.14, 27.37], [-7.73, -5.25, 27.23], [-4.88, 2.82, 27.23], [-6.62, -7.06, 25.37], [-9.7, -6.0, 25.26], [-9.38, -6.13, 23.31], [-7.65, -5.3, 23.14], [-4.75, 2.88, 23.68], [-6.0, 4.21, 21.54], [-6.72, -7.24, 21.28], [-9.63, -1.66, 31.47], [-10.58, -4.35, 31.5], [-3.92, -7.92, 31.37], [-9.63, -1.66, 29.43], [-10.57, -4.35, 29.41], [-8.68, -3.45, 29.29], [-3.93, -7.93, 27.37], [-9.63, -1.66, 27.23], [-10.58, -4.35, 27.23], [-8.53, -3.47, 25.4], [-4.05, -7.99, 25.27], [-3.78, -7.93, 23.32], [-9.75, -1.55, 23.41], [-10.48, -4.32, 23.25], [-4.19, -7.87, 21.48], [-7.64, -2.94, 20.75]], "relaxed_positions_A": [[-7.6, -5.37, 7.01], [-5.7, -3.95, 6.9], [-5.7, -1.42, 6.9], [-5.7, -2.68, 8.95], [-7.6, -1.35, 8.8], [-7.6, -4.02, 8.8], [-7.6, -5.37, 10.74], [-5.7, -4.04, 10.75], [-5.7, -1.33, 10.75], [-5.7, -2.69, 12.63], [-7.6, -1.34, 12.63], [-7.6, -4.03, 12.63], [-7.6, -5.37, 14.5], [-5.71, -4.03, 14.53], [-5.7, -1.34, 14.53], [-5.71, -2.68, 16.36], [-7.62, -1.34, 16.48], [-7.59, -4.05, 16.47], [-7.59, -5.38, 18.28], [-5.7, -4.01, 18.36], [-5.72, -1.38, 18.36], [-7.6, 0.0, 7.01], [-5.7, 1.43, 6.9], [-5.7, 3.95, 6.9], [-5.7, 2.69, 8.95], [-7.6, 4.03, 8.8], [-7.6, 1.35, 8.8], [-7.6, 0.0, 10.74], [-5.7, 1.33, 10.75], [-9.5, -6.7, 10.75], [-5.7, 2.69, 12.63], [-7.6, 4.03, 12.63], [-7.6, 1.34, 12.63], [-7.61, -0.0, 14.51], [-5.7, 1.34, 14.52], [-9.49, -6.71, 14.52], [-5.69, 2.69, 16.34], [-7.6, 4.02, 16.43], [-7.59, 1.34, 16.46], [-7.61, 0.02, 18.27], [-5.69, 1.38, 18.3], [-5.67, 3.98, 18.4], [-3.8, -5.37, 7.01], [-1.9, -3.95, 6.9], [-1.9, -1.42, 6.9], [-1.9, -2.68, 8.95], [-3.8, -1.35, 8.8], [-3.8, -4.02, 8.8], [-3.8, -5.37, 10.74], [-1.9, -4.04, 10.75], [-1.9, -1.33, 10.75], [-1.9, -2.69, 12.63], [-3.8, -1.34, 12.63], [-3.8, -4.03, 12.63], [-3.8, -5.38, 14.5], [-1.91, -4.03, 14.53], [-1.89, -1.34, 14.53], [-1.9, -2.69, 16.36], [-3.81, -1.34, 16.46], [-3.79, -4.03, 16.44], [-3.78, -5.34, 18.23], [-1.9, -3.96, 18.38], [-1.88, -1.4, 18.41], [-3.8, 0.0, 7.01], [-5.7, -9.32, 6.9], [-5.7, -6.8, 6.9], [-5.7, -8.06, 8.95], [-7.6, -6.72, 8.8], [-3.8, 1.35, 8.8], [-3.8, 0.0, 10.74], [-1.9, 1.33, 10.75], [-5.7, -6.7, 10.75], [-5.7, -8.06, 12.63], [-7.6, -6.72, 12.63], [-3.8, 1.34, 12.63], [-3.79, -0.0, 14.51], [-1.9, 1.35, 14.53], [-5.7, -6.72, 14.53], [-5.69, -8.06, 16.38], [-7.61, -6.7, 16.47], [-3.77, 1.33, 16.48], [-3.8, -0.04, 18.26], [-5.71, -9.37, 18.38], [-5.66, -6.72, 18.35], [-11.4, -5.37, 7.01], [-9.5, -3.95, 6.9], [-9.5, -1.42, 6.9], [-9.5, -2.68, 8.95], [-3.8, -6.72, 8.8], [-3.8, -9.4, 8.8], [-3.8, -10.75, 10.74], [-9.5, -4.04, 10.75], [-9.5, -1.33, 10.75], [-9.5, -2.69, 12.63], [-3.8, -6.72, 12.63], [-3.8, -9.41, 12.63], [-3.8, -10.75, 14.5], [-9.5, -4.03, 14.54], [-9.5, -1.36, 14.54], [-9.51, -2.71, 16.39], [-3.8, -6.71, 16.46], [-3.8, -9.43, 16.46], [-0.0, -0.04, 18.22], [-9.55, -4.05, 18.42], [-9.51, -1.39, 18.37], [-5.84, -8.83, 31.51], [-2.99, -0.76, 31.53], [-3.93, 1.03, 31.4], [-5.84, -8.83, 29.46], [-2.98, -0.77, 29.45], [-1.09, 0.13, 29.32], [-3.94, 1.03, 27.4], [-5.84, -8.83, 27.26], [-2.99, -0.77, 27.26], [-0.97, 0.14, 25.42], [-3.93, 0.88, 25.32], [-3.83, 1.0, 23.34], [-5.85, -8.91, 23.4], [-2.96, -0.81, 23.14], [-4.26, 1.27, 21.55], [-4.24, -10.43, 21.21], [-3.94, -3.45, 31.51], [-4.89, -6.14, 31.53], [-5.83, -4.34, 31.4], [-3.94, -3.45, 29.46], [-4.88, -6.15, 29.45], [-2.99, -5.25, 29.32], [-5.84, -4.35, 27.4], [-3.94, -3.45, 27.26], [-4.89, -6.14, 27.26], [-2.86, -5.25, 25.39], [-6.0, -4.32, 25.32], [-5.66, -4.32, 23.34], [-3.91, -3.49, 23.63], [-4.86, -6.12, 23.47], [-5.5, -4.08, 21.48], [-2.89, -5.43, 21.28], [-5.84, 0.13, 31.51], [-6.79, -2.56, 31.53], [-7.73, -0.76, 31.4], [-5.84, 0.13, 29.46], [-6.78, -2.56, 29.45], [-4.89, -1.66, 29.32], [-7.74, -0.77, 27.4], [-5.84, 0.13, 27.26], [-6.79, -2.56, 27.26], [-4.77, -1.68, 25.42], [-7.81, -0.92, 25.36], [-7.6, -0.73, 23.42], [-5.85, 0.12, 23.51], [-6.8, -2.54, 23.32], [-7.97, -0.56, 21.57], [-4.11, -1.86, 21.09], [-7.74, 3.71, 31.51], [-8.69, 1.03, 31.53], [-2.03, -2.55, 31.4], [-7.74, 3.71, 29.46], [-8.68, 1.02, 29.45], [-6.79, 1.92, 29.32], [-2.04, -2.56, 27.4], [-7.74, 3.71, 27.26], [-8.69, 1.02, 27.26], [-6.61, 1.96, 25.38], [-2.15, -2.41, 25.36], [-1.85, -2.55, 23.43], [-7.75, 3.73, 23.51], [-8.53, 1.08, 23.77], [-2.03, -3.02, 21.61], [-6.8, 1.82, 21.24], [-7.74, -5.24, 31.51], [-4.89, 2.82, 31.53], [-9.63, -6.13, 31.4], [-7.74, -5.25, 29.46], [-4.88, 2.81, 29.45], [-6.79, -7.04, 29.32], [-9.64, -6.14, 27.4], [-7.74, -5.25, 27.26], [-4.89, 2.82, 27.26], [-6.65, -7.05, 25.37], [-9.66, -6.02, 25.31], [-9.42, -6.12, 23.33], [-7.64, -5.29, 23.19], [-4.75, 2.87, 23.67], [-6.01, 4.23, 21.56], [-6.76, -7.26, 21.29], [-9.64, -1.66, 31.51], [-10.59, -4.35, 31.53], [-3.93, -7.93, 31.4], [-9.64, -1.66, 29.46], [-10.58, -4.35, 29.45], [-8.69, -3.45, 29.32], [-3.94, -7.93, 27.4], [-9.64, -1.66, 27.26], [-10.59, -4.35, 27.26], [-8.55, -3.46, 25.39], [-4.03, -8.0, 25.32], [-3.81, -7.92, 23.35], [-9.72, -1.59, 23.44], [-10.49, -4.32, 23.28], [-4.2, -7.87, 21.52], [-7.69, -2.98, 20.84]], "largest_force_eV_per_A": 0.039}, "notes_on_the_results": {"warnings": ["The joined cell has rearranged, moving an atom of Sr in Sr₂Nb₅O₉ by 1.2 Å, and another search could end elsewhere."]}, "run_times": ["structure search with the learned potential PET-MAD and D3 (201 atoms): 667 s on 16 vCPUs (AMD EPYC).", "r²SCAN+rVV10 relaxation of a slab in our DFT code, 2 runs (105 to 201 atoms): 132 to 465 s each on 16 vCPUs (AMD EPYC).", "r²SCAN+rVV10 single point of a slab in our DFT code (201 atoms): 232 s on 60 vCPUs (Intel Xeon).", "r²SCAN+rVV10 single point of a slab in our DFT code (105 atoms): 97 s on 16 vCPUs (AMD EPYC).", "r²SCAN+rVV10 relaxation of a slab in our DFT code, 4 runs (96 to 201 atoms): 374 to 4,502 s each on 16 vCPUs (AMD EPYC).", "r²SCAN+rVV10 single point of a slab in our DFT code, 2 runs (96 atoms): 413 to 556 s each on 16 vCPUs (AMD EPYC, Intel Xeon).", "r²SCAN+rVV10 single point of a slab in our DFT code (201 atoms): 819 s on 60 vCPUs (AMD EPYC)."]}